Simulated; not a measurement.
{"formula": "Sc2MgGa9", "space_group": "P4/mmm", "property": "Bader charges", "method": {"name": "r²SCAN, with Bader's analysis of the density", "program": "our DFT code", "known_error": "In our tests on over 100 crystals, our DFT code's and VASP's mean charges of an element differed by 0.01 e in the median, and by about 0.3 e at most, in perchlorates, where our DFT code's match a calculation with all the electrons."}, "notes": ["Sites are numbered by element in the order of the structure's list, and are given only where an element's atoms differ by 0.05 e or more.", "A Bader charge is not an oxidation state: in a salt it's usually smaller, and in an alloy it also counts how the atoms share the space.", "Our own script averages the atoms' charges, and gives any maximum of the density on a bond between two like atoms of a non-metal or metalloid to those atoms.", "Electrons between the atoms, as in an electride, count as an atom's unless the density has a maximum there."], "values": {"mean_charges_e": {"Sc": 1.42, "Mg": 1.6, "Ga": -0.49}, "charges_of_unlike_sites_e": {"Ga1": -0.56, "Ga2": -0.49, "Ga3": -0.48, "Ga4": -0.49}, "mean_basin_volumes_Å3": {"Sc": 11.3, "Mg": 5.9, "Ga": 19.7}}, "structure": {"cell": {"a": 4.088, "c": 12.314}, "sites": [["Sc", "2g", 0, 0, 0.3353], ["Mg", "1a", 0, 0, 0], ["Ga", "1c", 0.5, 0.5, 0], ["Ga", "2e", 0, 0.5, 0.5], ["Ga", "2h", 0.5, 0.5, 0.3354], ["Ga", "4i", 0, 0.5, 0.1657]], "relaxed_in": "r²SCAN", "starting_structure": "a calculated one from the Alexandria database"}, "ground_state": {"method": "r²SCAN", "program": "our DFT code", "energy_above_hull_meV_per_atom": 43, "magnetic_order": "none"}, "run_times": {"this_property": ["Our DFT code, r²SCAN single point with Bader charges (12 atoms, 432 k-points): 17 s on 4 vCPUs (AMD EPYC)."]}}